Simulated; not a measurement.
{"formula": "Sc11Pd4Ag9", "space_group": "Cmmm", "property": "Bader charges", "method": {"name": "r²SCAN, with Bader's analysis of the density", "program": "our DFT code", "known_error": "In our tests on over 100 crystals, our DFT code's and VASP's mean charges of an element differed by 0.01 e in the median, and by about 0.3 e at most, in perchlorates, where our DFT code's match a calculation with all the electrons."}, "notes": ["Sites are numbered by element in the order of the structure's list, and are given only where an element's atoms differ by 0.05 e or more.", "A Bader charge is not an oxidation state: in a salt it's usually smaller, and in an alloy it also counts how the atoms share the space.", "Our own script averages the atoms' charges, and gives any maximum of the density on a bond between two like atoms of a non-metal or metalloid to those atoms.", "Electrons between the atoms, as in an electride, count as an atom's unless the density has a maximum there."], "values": {"mean_charges_e": {"Sc": 1.56, "Pd": -1.48, "Ag": -1.24}, "charges_of_unlike_sites_e": {"Sc1": 1.55, "Sc2": 1.6, "Sc3": 1.52, "Sc4": 1.6, "Sc5": 1.53, "Ag1": -0.39, "Ag2": -1.34, "Ag3": -1.35}, "mean_basin_volumes_Å3": {"Sc": 11.8, "Pd": 24.0, "Ag": 26.2}}, "structure": {"cell": {"a": 13.605, "b": 20.452, "c": 3.32}, "sites": [["Sc", "2a", 0, 0, 0], ["Sc", "4g", 0.2813, 0, 0], ["Sc", "4i", 0, 0.166, 0], ["Sc", "4i", 0, 0.362, 0], ["Sc", "8p", 0.2419, 0.1711, 0], ["Pd", "8q", 0.1502, 0.403, 0.5], ["Ag", "2c", 0.5, 0, 0.5], ["Ag", "8q", 0.1092, 0.2599, 0.5], ["Ag", "8q", 0.1316, 0.0767, 0.5]], "relaxed_in": "r²SCAN", "starting_structure": "a calculated one from the Alexandria database"}, "ground_state": {"method": "r²SCAN", "program": "our DFT code", "energy_above_hull_meV_per_atom": 33, "magnetic_order": "none"}, "run_times": {"this_property": ["Our DFT code, r²SCAN single point with Bader charges (24 atoms, 192 k-points): 63 s on 16 vCPUs (Intel Xeon)."]}}